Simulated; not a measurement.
{"formula": "Sc2GeSe4", "space_group": "Fd-3m", "property": "point defect", "of": {"defect": "Mg on Sc's site"}, "method": {"name": "r²SCAN+rVV10 supercell at one k-point, searched from several starting structures in PBEsol, corrected for its size, and set against HSE06's band edges", "program": "VASP 6.6.1, with our DFT code for the band edges and the permittivity, and pydefect 0.10.1 for the correction", "known_error": "Twenty-four acceptors' levels were 0.26 eV from measured ones on average, and mostly too deep; formation energies were 0.5 eV off for Schottky and Frenkel pairs, nearly all in halides, and a like calculation of neutral oxygen vacancies was 0.8 eV off."}, "notes": ["Charges from +1 to −1 were calculated, in a supercell of 56 atoms whose images lie 11.3 Å apart. There, at one mean-value k-point, away from Γ, VASP relaxed eight defect structures with PBEsol, and then, with r²SCAN+rVV10, the best at each charge that the defect held. A relaxation stops, often at its first step in the second functional, once it is predicted to gain under 4 meV more in the first or 8 meV in the second, and that gain is counted. One that runs out of steps may have up to 50 meV left. The size correction (after Kumagai and Oba) uses a static permittivity of 21.", "Only the nearest neighbours are listed, so longer bonds may be left out."], "caution": "Some of these results are doubtful; see the notes after them.", "structure": {"origin_choice": 2, "cell": {"a": 11.253}, "sites": [["Sc", "16c", 0, 0, 0], ["Ge", "8b", 0.375, 0.375, 0.375], ["Se", "32e", 0.2402, 0.2402, 0.2402]], "relaxed_in": "r²SCAN+rVV10", "starting_structure": "a calculated one from the Open Quantum Materials Database"}, "values": {"host_band_gap_eV": 1.25, "stable_charges": [0, -1], "transition_levels": [{"charges": "0/-1", "above_valence_band_eV": 0.01, "below_conduction_band_eV": 1.23, "kind": "shallow acceptor"}], "formation_energy_with_fermi_level_at_valence_band_top_eV": {"0": 0.31, "-1": 0.33}, "formation_energy_with_fermi_level_in_mid_gap_eV": -0.3, "growth_for_these_energies": {"favours_the_defect": "most", "chemical_potentials_from_elements_at_0_K_eV": {"Mg": -2.5, "Sc": -4.21}, "in_equilibrium_with": ["the phases into which the crystal would decompose, in its place", "solid GeSe from Alexandria", "solid Sc₂Se₃ from the Materials Project", "solid Mg₂GeSe₄ from the Materials Project"]}}, "ground_state": {"method": "r²SCAN+rVV10", "program": "our DFT code", "energy_above_hull_meV_per_atom": 88, "magnetic_order": "none"}, "notes_on_the_results": {"notes": ["Aligned by the mean electrostatic potential, HSE06's valence-band top lies 0.05 eV below r²SCAN+rVV10's, and its conduction-band bottom 0.38 eV above r²SCAN+rVV10's, whose gap is 0.82 eV with the supercell's settings. Unless it is said below, a deep level stays put while those edges move, so its depth changes by that edge's shift.", "The level (0/−1) is shallow: no deeper state of its hole was found by a search that began in PBEsol, and a hydrogen-like model with a calculated band mass of 0.49 free-electron masses binds it by roughly 0.015 eV.", "At a charge of −1, it has 6 Se at 2.72 Å, where Sc had 6 Se at 2.71 Å.", "These energies put the crystal 88 meV per atom above its competing phases of other formulas, so it is taken as level with them, which narrows the chemical potentials' range or fixes them.", "With the Fermi level less than 0.92 eV below the conduction-band bottom its energy is below zero, so it would form until it had pushed the Fermi level back. No growth is in equilibrium with so unstable a crystal. Its own atoms' chemical potentials are on average 0.09 eV higher than those that are used, and one element's may be many times that, which would shift the formation energies, but not the levels.", "The remaining notes are on the crystal's structure and ground state.", "Another structure of this formula, one built by analogy in space group Pnma, lies 16 meV per atom below the crystal.", "At its size, the gap in r²SCAN+rVV10 is typically 20 to 40% too narrow, by our tests, and can be under half the real one."]}, "run_times": {"this_property": ["Our DFT code, r²SCAN single point, 2 runs (14 atoms): 8 s (3×3×3 k-mesh) and 10 s (5×5×5 k-mesh) on 4 vCPUs (AMD EPYC).", "Our DFT code, r²SCAN single point with band energies, 3 runs (14 atoms, 4×4×4 k-mesh): from 12 s (bands at 15 k-points) to 16 s (bands at 33 k-points) on 4 vCPUs (AMD EPYC), summing to 42 s.", "Our DFT code, HSE06 single point with band energies (14 atoms, 4×4×4 k-mesh, bands at 2 k-points): 1.9 min on 16 vCPUs (AMD EPYC).", "Our DFT code, r²SCAN single point with band energies (14 atoms, 4×4×4 k-mesh, bands at 4 k-points): 9 s on 4 vCPUs (AMD EPYC).", "Our DFT code, r²SCAN DFPT Γ-point phonons, permittivity and Born charges with their ground state (14 atoms, 4×4×4 k-mesh, 6×6×6 k-mesh for the density and further k-points of its own for the field's response): 73 s on 16 vCPUs (AMD EPYC).", "pydefect, finite-size charge corrections, 7 runs: 2 s each on 4 vCPUs (Intel Xeon), summing to 14 s.", "Its runs, timed or not, include those on the perfect crystal, and any on an element, but not those behind its hull of competing phases."]}}